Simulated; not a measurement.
{"formula": "CrSnTe4", "space_group": "Imma", "property": "magnetic ground state among collinear orders", "method": {"name": "r²SCAN+rVV10", "program": "dft", "known_error": "On metals of V to Ni other than oxides and halides in our tests, it told rightly whether a magnet has a net moment or is an antiferromagnet in 82 of 96, made strong magnets' net moments 14% too large on average, and gave moments to 13 of 22 that have no magnetic order. Its competing phases and elements may have used any of our builds. Put on one zero, their energies agreed within 0.13 meV per atom in nine of ten, but about one magnetic run in fifty ended in another state."}, "notes": ["The moments are spins alone, and a site's is that within a sphere whose radius is about 0.4 of its atom's shortest bond.", "A label such as Te1 counts that element's sites, in the structure's order.", "The values with spin–orbit coupling rest on a further run, with no atom moved and the spins started along c. All the others leave it out.", "Plain r²SCAN's moments in the antiferromagnetic metals that we tested were about right where the measured ones are large, but 1 to 2 μB too high where those are about 2 μB or less. Plain r²SCAN also gives moments, small or large, to many metals that have no magnetic order."], "caution": "Some of these results are doubtful; see the notes after them.", "values": {"magnetic_order": "antiferromagnetic", "kind_of_order_is_decided_in_this_method": true, "net_moment_μB_per_formula_unit": 0.0, "site_moments_μB": {"Cr": [3.0, -3.0], "Te1": [0.13, -0.13], "Te2": [0.09, -0.09]}, "with_spin_orbit": {"sizes_of_spin_moments_μB": {"Cr": 3.01}}, "without_it_on_the_same_k_points": {"sizes_of_spin_moments_μB": {"Cr": 3.01}}, "list_of_orders": [{"order": "the ground state's order (spins opposed in none of the Cr–Cr pairs at 3.73 Å and half at 7.14 Å)", "energy_meV_per_magnetic_atom": -7.3}, {"order": "spins opposed in none of the Cr–Cr pairs at 3.73 Å and all at 7.14 Å", "energy_meV_per_magnetic_atom": -5.1}, {"order": "parallel spins", "energy_meV_per_magnetic_atom": 0}, {"order": "spins opposed in half of the Cr–Cr pairs at 3.73 Å and half at 7.14 Å", "energy_meV_per_magnetic_atom": 3.8}, {"order": "spins opposed in all of the Cr–Cr pairs at 3.73 Å and all at 7.14 Å", "energy_meV_per_magnetic_atom": 10.5}]}, "structure": {"cell": {"a": 7.559, "b": 8.408, "c": 11.38}, "sites": [["Cr", "4c", 0.25, 0.25, 0.25], ["Sn", "4a", 0, 0, 0], ["Te", "8h", 0, 0.016, 0.2557], ["Te", "8i", 0.2249, 0.25, 0.4883]], "relaxed_in": "r²SCAN+rVV10", "starting_structure": "a calculated one from the Alexandria database"}, "ground_state": {"method": "r²SCAN+rVV10", "program": "dft", "energy_above_hull_meV_per_atom": 46}, "notes_on_the_results": {"notes": ["By their coarse meshes of k-points, the list's energies can be several meV off.", "Spins are parallel out to 3.78 Å, and opposed in half of the Cr–Cr pairs at 7.07 Å and in none at 7.56 Å. The spins form alternating (011) layers, 6.8 Å apart.", "This is the lowest state found from nine collinear starts. The list's distances and energies, per Cr, are from rougher runs with fewer k-points, on the structure relaxed from parallel spins. With the two compared states relaxed and with the full k-points, this state lies 12.4 meV per Cr below parallel spins. The list leaves out further states, from +11.2 up.", "In its magnetic order, a distortion strains the crystal by up to 1.9%, which is averaged out in the structure that is given."]}}